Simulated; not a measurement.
{"subject": "InGaZnO₄ with Re on 11.1% of the In sites (1.4×10²¹ cm⁻³)", "series": ["Dopants on 11.1% of the In sites of InGaZnO₄ (1.4×10²¹ cm⁻³)", "Re on In in InGaZnO₄"], "host": {"name": "InGaZnO₄", "space_group": "R3m", "conventional_vectors_ang": {"a": [-1.655, 2.867, 0.0], "b": [3.311, 0.0, 0.0], "c": [0.0, 0.0, -25.765]}, "about": "Its lattice was relaxed beforehand in our DFT code, with r²SCAN. It's a crystal with its Ga and Zn in separate layers. Real IGZO has those mixed, and in transistors is mostly amorphous.", "conduction_edge_at": "Γ", "valence_edge_at": "0.33 of the way from Γ to Z"}, "cell": {"about": "One neutral dopant in a periodic cell with the undoped lattice, so the dopants form an ordered array, all of them substitutional, with no pairs, clusters or compensating defects. It doesn't show whether so much can be dissolved, or how much of it would be active in a real sample. In particular, one neutral dopant can't form a negative DX centre by taking another's electron.", "formula": "Zn9In8Ga9O36Re", "nearest_dopants_apart_ang": 9.9, "vectors_ang": [[-4.966, 8.601, 0.0], [9.932, 0.0, 0.0], [4.966, -0.956, -8.588]]}, "structure": {"method": "r²SCAN in VASP 6.6.1 (our patched build), on a k-mesh of 3×3×3, through Γ, with our own optimiser. PBEsol first relaxed 7 starts with no symmetry in a cell of 63 atoms: the dopant on its site, with its neighbours moved out or in, with a bond broken in either of two ways, and shaken. r²SCAN then relaxed the lowest few there, each with the symmetry that it nearly had, and the best once more with no symmetry and a bond stretched. That search was repeated in a cell of 28 atoms, where free electrons cost more, and its best form, if new, was tried too. A form with less symmetry is taken only if it's lower by about 0.03 eV. In r²SCAN, a dopant whose valence differs from the replaced atom's began with a moment, and unless one is given lost it, or was lower without it. A hybrid's own relaxation, which wasn't run, might trap a carrier that this leaves free.", "known_error": "The search can miss a lower form for a dopant with two or more spare electrons. ", "site": "In site, beside 6 O", "point_group": "m", "dopant's_move_ang": 0.0, "bonds_ang": ["O 2.055", "O 2.055", "O 2.057", "O 2.063", "O 2.063", "O 2.066"], "moment_bohr_magnetons": 2.98, "the_replaced_atom's_bonds_ang": ["O 2.185", "O 2.185", "O 2.185", "O 2.191", "O 2.191", "O 2.191"], "atoms_near_the_dopant_ang": ["Re 0.000 0.000 0.000", "O 1.546 0.897 1.014", "O -1.546 0.897 1.014", "O 0.000 -1.782 1.028", "O 1.543 -0.892 -1.039", "O -1.543 -0.892 -1.039", "O 0.000 1.783 -1.043", "O 0.000 -0.004 -3.125", "In 1.659 -2.869 -0.012", "In -1.659 -2.869 -0.012", "In 3.317 0.000 -0.013", "In -3.317 0.000 -0.013", "In -1.656 2.878 -0.014", "In 1.656 2.878 -0.014", "Zn 1.639 0.955 3.012", "Zn -1.639 0.955 3.012", "Zn 0.000 -1.892 3.038", "Ga 0.000 1.898 -3.051", "Ga 1.646 -0.948 -3.056", "Ga -1.646 -0.948 -3.056", "O 0.000 0.016 3.606", "O 3.294 -1.902 1.038", "O -3.295 -1.902 1.038", "O 0.000 3.803 1.050", "O 0.000 -3.810 -1.056", "O 3.303 1.910 -1.054", "O -3.303 1.910 -1.054"], "notes": ["This cell's shape keeps only a mirror of the crystal's symmetry."]}, "lattice_strain": {"method": "r²SCAN in VASP 6.6.1 (our patched build): the doped cell's stress, less the undoped cell's and corrected for the plane waves' cutoff and the forces left on its atoms, over the host's stiffness. This is the strain that would free the cell, to first order, averaged over the dopant's orientations. It includes the free carriers' own effect. The bands below are at the undoped lattice, and the gap's further change is the undoped host's under this strain, in r²SCAN.", "known_error": "Against measured lattices, for 17 dopants in Si, Ge, diamond, GaAs, GaSb and two oxides, the median error in the strain over the dopants' density was 0.25 Å³, or 9%, with every sign right, which passed our check. In those oxides, Nb's in SrTiO₃ was 1% too large, and Sn's in In₂O₃ 37% too small. It has no layered host.", "mean_linear_strain_percent": 0.077, "by_axis_percent": {"across c": 0.064, "along c": 0.103}, "linear_strain_over_the_dopants'_density_ang3": 0.57, "gap's_further_change_eV": -0.01}, "bands": {"method": "Each method is a self-consistent run in VASP 6.6.1 (our patched build) on the structure above, with a Gaussian smearing of 0.08 eV and no spin–orbit coupling. Our own script unfolds its orbitals by projecting them on the host's Bloch states. A doped cell's band edge is where most of the weight of the host's edge state has gone, so the dopant's own states may lie in the gap beyond it. Where the dopant splits degenerate states, an edge or valley is the mean of those that fold onto one k-point of the cell. Changes are from the same cell with no dopant, and an edge's own shift is against the mean potential at the cores of the host's atoms beyond the dopant's neighbours. A share on an atom is that of the weight within all the atoms' spheres. Carriers count as free where over half of their orbital (or 35%, if that gives a whole number of them) lies on the host's few states nearest the edge, or nearly all on its nearest dozen, and the edge itself holds some. Two filled orbitals that share one such state evenly count as one. The plane waves reach 430 eV, with the PAW files Ga_d_GW, In_d_GW, O_GW, Re_pv and Zn_GW. The undoped host's Fermi surface for that many carriers comes from fine k-meshes of its primitive cell, in the same method, at 0 K, and gives the rigid bands' values. The unfolded band's shift and slope at one pair of k-points then give the values with the dopant, and those with the same carriers in a uniform background in its place. Those points lie away from the array's Bragg planes, on HSE06's surface for the nearest of 0.5, 1, 2 or 3 carriers in the cell. An ordered array also slows an orbital just by mixing in the host's states that it folds nearby, as a random alloy wouldn't. So the slope is divided by that which the same mixture of up to 14 of the nearest would have in the rigid bands. The Fermi level and the edges keep the array's repulsion between those states, except among nearly level ones, whose mean is taken. The optical mass is ne²/ε₀ωp², with ωp unscreened, so a measured plasma edge lies lower by about √ε∞. It has no enhancement by phonons. None of these functionals has the carriers' dynamical screening, which narrows a real doped crystal's gap, and only the hybrid has part of their exchange. The absorption edge is the lowest vertical transition that the carriers don't block, whether or not it's allowed, with no excitons or band tails. The band that holds no carriers is taken to shift as its edge does. The array folds host states near the conduction edge onto each other, and the dopant's self-consistent potential mixes them. The scattering potential is the root-mean-square matrix element between those that first become nearly level, about 1.51 eV from the edge and 0.73 Å⁻¹ apart, times the cell's volume. Where a second band is nearly level at the same wavevector, the mean includes the element with it too, which may be zero by symmetry. In the Born approximation the rate of scattering between them goes as its square. It isn't a mobility, and says nothing of scattering between other states. It's left out where the dopant mixes them strongly with further levels. Levels are from the doped cell's valence edge, and their ranges are over the k-points that were run. The dopant's own are the states with over a quarter of their weight on it, within the energies that were looked at.", "known_error": "The masses missed our check against measured plasma energies: for 10 pairs of host and dopant, HSE06's median error was 32%, and the meta-GGAs' 19 to 34%. In HSE06, Mo in In₂O₃ got no mass, and counts as a miss. P in Ge was within 1%, Sn in In₂O₃ about 10% too light, C in GaAs 45% too heavy, and Nb in SrTiO₃ 65% too light. Two labs' masses for Al in ZnO themselves differ by a factor of 1.8. The rise of the absorption edge, or of the Fermi level over the valence edge, missed our check: for 10 donors in oxides and GaN, HSE06's was always above the measured one, by a median of 0.24 eV, or 82%, and the meta-GGAs' by 0.23 to 0.29 eV. It had the right order in 39 of the 41 pairs of one lab's samples that differ by over 0.05 eV. The gap's narrowing by carriers missed our check: for Si in β-Ga₂O₃ and Zn in GaAs, HSE06 gave only about 12% of that inferred from measurements, and the meta-GGAs about 5%. Which of a dopant's carriers are bound, and its own levels, weren't checked against measurements, and one dopant in a cell can't be a mixture of charge states. Mo on 6.25% of In₂O₃'s In sites has no free electrons here in HSE06, though measured Mo-doped films have 2 to 5×10²⁰ cm⁻³. In our tests on F in ZnO and Al in Si, a cutoff of 620 eV with finer grids moved the meta-GGAs' change of gap, Fermi level and mass by at most 1%. For Al in 54 atoms of Si, a finer k-mesh moved HSE06's by 3%, 1% and under 1%. The array's shape matters. For 147 dopants in two shapes of cell, scaled to one concentration, r²SCAN's change of gap differed by a median of 0.012 eV (28% of it), and for one in ten by over 0.04 eV, or more than its own size. Between two shapes of cell, for 120 donors and acceptors in r²SCAN, the dopant's effect on the Fermi level differed by a median of 0.006 eV (2% of its depth), and for one in ten by over 0.04 eV (9%). Its effect on the mass differed by under 4% of the mass for nine in ten. ", "HSE06, a screened hybrid": {"k_mesh": "2×2×2, shifted off Γ", "spin": "It was started with a moment, and the array's moments are all parallel. An edge's level is the two spins' mean.", "outcome": "Each dopant gives 1 free electron to the host's conduction band, or 1.4×10²¹ cm⁻³.", "moment_bohr_magnetons": {"cell": 3.0, "in_the_dopant's_sphere": 2.44, "in_its_neighbours'": 0.11}, "undoped_gap_eV": 2.995, "gap_change_eV": -0.099, "conduction_edge": {"shift_eV": -0.102, "weight_kept_percent": 99, "on_the_dopant_percent": 1.8, "minority_spin_over_majority_eV": 0.008}, "valence_edge": {"shift_eV": -0.002, "weight_kept_percent": 98, "on_the_dopant_percent": 0.2, "minority_spin_over_majority_eV": 0.009}, "free_electrons": {"with_the_dopant": {"fermi_level_above_the_conduction_edge_eV": 1.304, "fermi_level_above_the_valence_edge_eV": 4.199, "absorption_edge's_rise_eV": 1.213, "optical_mass_in_electron_masses": 0.479, "unscreened_plasma_energy_eV": 1.98}, "undoped_in_a_uniform_background": {"gap_change_eV": -0.13, "fermi_level_above_the_conduction_edge_eV": 1.374, "absorption_edge's_rise_eV": 1.253, "optical_mass_in_electron_masses": 0.441, "unscreened_plasma_energy_eV": 2.06}, "undoped_with_rigid_bands": {"fermi_level_above_the_conduction_edge_eV": 1.329, "absorption_edge's_rise_eV": 1.338, "optical_mass_in_electron_masses": 0.453, "optical_mass_by_axis": {"across c": 0.424, "along c": 0.526}, "unscreened_plasma_energy_eV": 2.04, "states_at_the_fermi_level_per_eV_cm3": 2e+21}}, "band_at_the_fermi_surface": {"slope_over_the_undoped_band's": 0.95, "with_only_the_seven_nearest_put_down_to_the_array": 0.95, "with_the_array's_own_slowing": 0.94, "weight_kept_percent": 92, "on_the_dopant_percent": 5.5, "mostly_in_its_shell": "d", "on_the_replaced_atom_when_undoped_percent": 2.9}, "scattering_potential_for_electrons_eV_ang3": 37.0, "impurity_bands_in_the_gap": [{"spin": "majority", "mean_eV": 1.05, "range_eV": [0.89, 1.14], "filled_percent": 100, "on_the_dopant_percent": 65, "on_its_neighbours_percent": 19, "can_hold_electrons": 3}], "dopant's_own_levels": [{"shell": "d", "lies": "in the gap", "spin": "majority", "mean_eV": 1.05, "range_eV": [0.91, 1.13], "filled_percent": 100, "on_the_dopant_percent": 65}, {"shell": "d", "lies": "in the conduction band", "spin": "minority", "mean_eV": 4.77, "range_eV": [4.67, 4.83], "filled_percent": 0, "on_the_dopant_percent": 73}], "energies_looked_at_eV": [-1.1, 6.4]}, "r²SCAN, a meta-GGA": {"k_mesh": "3×3×3, through Γ", "spin": "It was started with a moment, and the array's moments are all parallel. An edge's level is the two spins' mean.", "outcome": "Each dopant gives 1 free electron to the host's conduction band, or 1.4×10²¹ cm⁻³.", "moment_bohr_magnetons": {"cell": 2.98, "in_the_dopant's_sphere": 2.4, "in_its_neighbours'": 0.15}, "undoped_gap_eV": 1.749, "gap_change_eV": 0.028, "conduction_edge": {"shift_eV": 0.03, "weight_kept_percent": 97, "on_the_dopant_percent": 2.3, "minority_spin_over_majority_eV": 0.008}, "valence_edge": {"shift_eV": 0.003, "weight_kept_percent": 98, "on_the_dopant_percent": 0.2, "minority_spin_over_majority_eV": 0.006}, "free_electrons": {"with_the_dopant": {"fermi_level_above_the_conduction_edge_eV": 1.265, "fermi_level_above_the_valence_edge_eV": 3.041, "absorption_edge's_rise_eV": 1.3, "optical_mass_in_electron_masses": 0.521, "unscreened_plasma_energy_eV": 1.9}, "undoped_in_a_uniform_background": {"gap_change_eV": -0.002, "fermi_level_above_the_conduction_edge_eV": 1.344, "absorption_edge's_rise_eV": 1.35, "optical_mass_in_electron_masses": 0.463, "unscreened_plasma_energy_eV": 2.01}, "undoped_with_rigid_bands": {"fermi_level_above_the_conduction_edge_eV": 1.338, "absorption_edge's_rise_eV": 1.346, "optical_mass_in_electron_masses": 0.464, "optical_mass_by_axis": {"across c": 0.444, "along c": 0.512}, "unscreened_plasma_energy_eV": 2.01, "states_at_the_fermi_level_per_eV_cm3": 2.1e+21}}, "band_at_the_fermi_surface": {"slope_over_the_undoped_band's": 0.89, "with_only_the_seven_nearest_put_down_to_the_array": 0.89, "with_the_array's_own_slowing": 0.88, "weight_kept_percent": 88, "on_the_dopant_percent": 7.6, "mostly_in_its_shell": "d", "on_the_replaced_atom_when_undoped_percent": 3.0}, "impurity_bands_in_the_gap": [{"spin": "majority", "mean_eV": 0.91, "range_eV": [0.75, 1.0], "filled_percent": 100, "on_the_dopant_percent": 66, "on_its_neighbours_percent": 17, "can_hold_electrons": 3}], "dopant's_own_levels": [{"shell": "d", "lies": "in the gap", "spin": "majority", "mean_eV": 0.91, "range_eV": [0.75, 0.99], "filled_percent": 100, "on_the_dopant_percent": 66}, {"shell": "d", "lies": "in the conduction band", "spin": "minority", "mean_eV": 3.43, "range_eV": [3.33, 3.49], "filled_percent": 0, "on_the_dopant_percent": 73}], "energies_looked_at_eV": [-1.2, 5.3]}, "TASK, a meta-GGA made for band gaps": {"k_mesh": "3×3×3, through Γ", "spin": "It was started with a moment, and the array's moments are all parallel. An edge's level is the two spins' mean.", "outcome": "Each dopant gives 1 free electron to the host's conduction band, or 1.4×10²¹ cm⁻³.", "moment_bohr_magnetons": {"cell": 2.99, "in_the_dopant's_sphere": 2.63, "in_its_neighbours'": -0.01}, "undoped_gap_eV": 2.671, "gap_change_eV": -0.017, "conduction_edge": {"shift_eV": -0.015, "weight_kept_percent": 99, "on_the_dopant_percent": 1.5, "minority_spin_over_majority_eV": 0.04}, "valence_edge": {"shift_eV": 0.003, "weight_kept_percent": 97, "on_the_dopant_percent": 0.2, "minority_spin_over_majority_eV": 0.006}, "free_electrons": {"with_the_dopant": {"fermi_level_above_the_conduction_edge_eV": 1.193, "fermi_level_above_the_valence_edge_eV": 3.846, "absorption_edge's_rise_eV": 1.186, "optical_mass_in_electron_masses": 0.53, "unscreened_plasma_energy_eV": 1.88}, "undoped_in_a_uniform_background": {"gap_change_eV": -0.034, "fermi_level_above_the_conduction_edge_eV": 1.261, "absorption_edge's_rise_eV": 1.239, "optical_mass_in_electron_masses": 0.47, "unscreened_plasma_energy_eV": 2.0}, "undoped_with_rigid_bands": {"fermi_level_above_the_conduction_edge_eV": 1.249, "absorption_edge's_rise_eV": 1.26, "optical_mass_in_electron_masses": 0.474, "optical_mass_by_axis": {"across c": 0.443, "along c": 0.549}, "unscreened_plasma_energy_eV": 1.99, "states_at_the_fermi_level_per_eV_cm3": 2.1e+21}}, "band_at_the_fermi_surface": {"slope_over_the_undoped_band's": 0.9, "with_only_the_seven_nearest_put_down_to_the_array": 0.89, "with_the_array's_own_slowing": 0.88, "weight_kept_percent": 88, "on_the_dopant_percent": 7.6, "mostly_in_its_shell": "d", "on_the_replaced_atom_when_undoped_percent": 2.8}, "impurity_bands_in_the_gap": [{"spin": "majority", "mean_eV": 0.77, "range_eV": [0.6, 0.87], "filled_percent": 100, "on_the_dopant_percent": 65, "on_its_neighbours_percent": 19, "can_hold_electrons": 3}], "dopant's_own_levels": [{"shell": "d", "lies": "in the gap", "spin": "majority", "mean_eV": 0.77, "range_eV": [0.6, 0.87], "filled_percent": 100, "on_the_dopant_percent": 65}, {"shell": "d", "lies": "in the conduction band", "spin": "minority", "mean_eV": 4.22, "range_eV": [4.11, 4.44], "filled_percent": 0, "on_the_dopant_percent": 76}, {"shell": "d", "lies": "in the conduction band", "spin": "majority", "mean_eV": 5.4, "range_eV": [4.94, 5.81], "filled_percent": 0, "on_the_dopant_percent": 48}], "energies_looked_at_eV": [-1.2, 6.2]}, "LAK, a meta-GGA made for gaps and bonding": {"k_mesh": "3×3×3, through Γ", "spin": "It was started with a moment, and the array's moments are all parallel. An edge's level is the two spins' mean.", "outcome": "Each dopant gives 1 free electron to the host's conduction band, or 1.4×10²¹ cm⁻³.", "moment_bohr_magnetons": {"cell": 2.99, "in_the_dopant's_sphere": 2.49, "in_its_neighbours'": 0.14}, "undoped_gap_eV": 1.981, "gap_change_eV": 0.028, "conduction_edge": {"shift_eV": 0.032, "weight_kept_percent": 99, "on_the_dopant_percent": 1.9, "minority_spin_over_majority_eV": 0.017}, "valence_edge": {"shift_eV": 0.005, "weight_kept_percent": 97, "on_the_dopant_percent": 0.3, "minority_spin_over_majority_eV": 0.007}, "free_electrons": {"with_the_dopant": {"fermi_level_above_the_conduction_edge_eV": 1.252, "fermi_level_above_the_valence_edge_eV": 3.261, "absorption_edge's_rise_eV": 1.287, "optical_mass_in_electron_masses": 0.494, "unscreened_plasma_energy_eV": 1.95}, "undoped_in_a_uniform_background": {"gap_change_eV": 0.017, "fermi_level_above_the_conduction_edge_eV": 1.312, "absorption_edge's_rise_eV": 1.337, "optical_mass_in_electron_masses": 0.463, "unscreened_plasma_energy_eV": 2.02}, "undoped_with_rigid_bands": {"fermi_level_above_the_conduction_edge_eV": 1.309, "absorption_edge's_rise_eV": 1.317, "optical_mass_in_electron_masses": 0.464, "optical_mass_by_axis": {"across c": 0.443, "along c": 0.511}, "unscreened_plasma_energy_eV": 2.01, "states_at_the_fermi_level_per_eV_cm3": 2.1e+21}}, "band_at_the_fermi_surface": {"slope_over_the_undoped_band's": 0.94, "with_only_the_seven_nearest_put_down_to_the_array": 0.94, "with_the_array's_own_slowing": 0.93, "weight_kept_percent": 94, "on_the_dopant_percent": 3.9, "mostly_in_its_shell": "d", "on_the_replaced_atom_when_undoped_percent": 2.9}, "scattering_potential_for_electrons_eV_ang3": 33.0, "impurity_bands_in_the_gap": [{"spin": "majority", "mean_eV": 0.72, "range_eV": [0.57, 0.81], "filled_percent": 100, "on_the_dopant_percent": 64, "on_its_neighbours_percent": 19, "can_hold_electrons": 3}], "dopant's_own_levels": [{"shell": "d", "lies": "in the gap", "spin": "majority", "mean_eV": 0.72, "range_eV": [0.57, 0.8], "filled_percent": 100, "on_the_dopant_percent": 64}, {"shell": "d", "lies": "in the conduction band", "spin": "minority", "mean_eV": 3.91, "range_eV": [3.74, 4.33], "filled_percent": 0, "on_the_dopant_percent": 66}, {"shell": "d", "lies": "in the conduction band", "spin": "majority", "mean_eV": 5.43, "range_eV": [5.1, 5.84], "filled_percent": 0, "on_the_dopant_percent": 35}], "energies_looked_at_eV": [-1.2, 5.5]}, "agreement": "The methods agree on the number of free carriers. At the undoped lattice the gap narrows in HSE06 and TASK, and widens in r²SCAN and LAK. Against the rigid bands', the optical mass changes by no more than 8% in HSE06 and LAK, and rises in r²SCAN and TASK. That difference may be due to the correction for the array, rather than to the functionals."}, "run_times": ["PBEsol relaxation of a doped cell in VASP, 14 runs (28 to 63 atoms): 66 to 2,940 s each on 8 vCPUs (AMD EPYC, Intel Xeon).", "r²SCAN relaxation of a doped cell in VASP, 4 runs (28 to 63 atoms): 2,435 to 7,246 s each on 32 vCPUs (AMD EPYC, Intel Xeon).", "r²SCAN relaxation of a doped cell in VASP, 2 runs (28 atoms): 662 to 1,194 s each on 16 vCPUs (AMD EPYC).", "r²SCAN relaxation of a doped cell in VASP (28 atoms): 692 s on 8 vCPUs (AMD EPYC).", "r²SCAN bands of the doped cell in VASP (63 atoms): 1,378 s on 32 vCPUs (AMD EPYC).", "r²SCAN bands of the undoped cell in VASP (63 atoms): 956 s on 32 vCPUs (AMD EPYC).", "r²SCAN bands of the undoped cell with carriers in a uniform background in VASP (63 atoms): 1,035 s on 32 vCPUs (AMD EPYC).", "TASK bands of the doped cell in VASP (63 atoms): 1,180 s on 32 vCPUs (Intel Xeon).", "TASK bands of the undoped cell in VASP (63 atoms): 1,059 s on 32 vCPUs (AMD EPYC).", "TASK bands of the undoped cell with carriers in a uniform background in VASP (63 atoms): 1,201 s on 32 vCPUs (AMD EPYC).", "LAK bands of the doped cell in VASP (63 atoms): 1,042 s on 32 vCPUs (AMD EPYC).", "LAK bands of the undoped cell in VASP (63 atoms): 660 s on 32 vCPUs (AMD EPYC).", "LAK bands of the undoped cell with carriers in a uniform background in VASP (63 atoms): 669 s on 32 vCPUs (AMD EPYC).", "HSE06 bands of the doped cell in VASP (63 atoms): 12,574 s on 32 vCPUs (AMD EPYC).", "HSE06 bands of the undoped cell in VASP (63 atoms): 5,249 s on 32 vCPUs (AMD EPYC).", "HSE06 bands of the undoped cell with carriers in a uniform background in VASP (63 atoms): 11,354 s on 32 vCPUs (Intel Xeon).", "r²SCAN stress of the doped cell in VASP (63 atoms): 1,524 s on 32 vCPUs (AMD EPYC).", "r²SCAN stress of the undoped cell in VASP (63 atoms): 613 s on 32 vCPUs (AMD EPYC)."]}